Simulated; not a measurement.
{"formula": "CuIn0.233Sc0.767O2", "space_group": "R-3m", "property": "random alloy", "of": {"alloy": "CuIn1-xScxO2", "x": 0.767}, "method": {"name": "r²SCAN on a special quasirandom cell of 120 atoms, at 0 K and without the entropy of mixing; the gap is HSE06's without spin–orbit coupling, self-consistent on one k-point, plus what a dense mesh adds in the end members, and with degenerate band edges averaged", "program": "The DFT code, and icet 4.0 for the arrangement", "known_error": "In our tests on 80 compounds of Cu or Ag, HSE06 missed the measured gap by 0.35 eV on average, and was usually too narrow; in 15 alloys, mostly of tetrahedral semiconductors, its bowing was 0.2 eV off on average."}, "notes": ["The distances are means over each shared site's 6 nearest atoms.", "r²SCAN binds monovalent Cu in oxides too weakly against divalent Cu and the metal, by about 0.1 eV for each Cu atom in our test against measurement. So it makes Cu₂O unstable against CuO and Cu, though the real one is stable.", "Coordinates of k are in the reciprocal axes of the conventional cell."], "structure": {"cell": {"a": 3.239, "c": 17.109}, "sites": [["Cu", "3a", 0, 0, 0], [{"In": 0.233, "Sc": 0.767}, "3b", 0, 0, 0.5], ["O", "6c", 0, 0, 0.1066]], "relaxed_in": "r²SCAN", "starting_structure": "one between the relaxed CuInO2 and CuScO2, both begun in the structure of CuInO2, which is a measured one from the Crystallography Open Database"}, "values": {"band_gap_eV": 3.23, "band_gap_with_spin_orbit_eV": 3.22, "gap_type": "indirect", "valence_top_at": "near k = (0.32, 0.33, 0.34)", "conduction_bottom_at": "Γ", "least_direct_gap_at_the_points_calculated_eV": 3.87, "gaps_to_the_conduction_edge_at_other_points_eV": {"zone-boundary point k = (0.5, 0, 0.5)": 3.77}, "bowing_at_this_x_eV": 1.65, "end_members_gaps_in_this_structure_eV": {"CuInO2": 1.69, "CuScO2": 3.6}, "mixing_energy_meV_per_atom": 10.8, "interaction_parameter_eV_per_shared_site": 0.242, "formation_energy_eV_per_atom": -2.286, "density_g_per_cm3": 5.03, "volume_Å3_per_atom": 12.95, "volume_above_vegards_law_percent": 0.2, "mean_nearest_neighbour_distances_Å": {"In–O": 2.18, "Sc–O": 2.12}}, "ground_state": {"method": "r²SCAN", "program": "dft", "energy_above_hull_meV_per_atom": 25}, "notes_on_the_results": {"notes": ["The bowing is of the gap from near k = (0.32, 0.33, 0.34) to Γ, which is 1.71 eV in CuInO2 and 4.08 in CuScO2.", "Among measured and predicted phases the hull is of Sc2O3 (Ia-3), CuO (C2/c), In2O3 (Ia-3) and Cu, and lies 14 meV per atom below the end members in this structure, from which the mixing energy is taken.", "The structure is the supercell's average, in CuInO2's symmetry, and the atoms lie up to 0.07 Å from its sites. A learned potential took the relaxation's first steps, and DFT finished it.", "The formation energy is relative to fcc Cu, hcp Sc (ferromagnetic in r²SCAN, unlike the real metal; the moments lower that metal by about 40 meV per Sc atom), tetragonal In and O₂ molecules."]}, "run_times": {"this_property": ["r²SCAN single point, 4 runs: from 3 s (4 atoms, 256 k-points, light settings) to 5 s (8 atoms, 128 k-points, spin-polarised, light settings) on 4 vCPUs, summing to 16 s.", "r²SCAN relaxation (4 atoms, 432 k-points, 5 steps): 4 s on 4 vCPUs (AMD EPYC 9R45).", "r²SCAN single point with band energies, 2 runs (4 atoms, 500 k-points): 6 s (bands at 27 k-points) and 9 s (bands at 214 k-points) on 4 vCPUs (Intel Xeon).", "The learned potential PET-MAD, first guess at the structure, which DFT may not use (4 atoms): 12 s on 4 vCPUs (AMD EPYC).", "r²SCAN single point, 5 runs (4 atoms): from 7 s (196 k-points, spin-polarised) to 17 s (240 k-points) on 4 vCPUs, summing to 55 s.", "r²SCAN relaxation, 3 runs (4 atoms): from 6 s (108 k-points, 2 steps) to 16 s (196 k-points, 4 steps) on 4 vCPUs (Intel Xeon), summing to 29 s.", "r²SCAN relaxation (120 atoms, 2×2×2 k-mesh, 4 steps): 1.8 min on 16 vCPUs (Intel Xeon).", "r²SCAN single point with band energies, 5 runs (4 atoms): from 6 s (196 k-points, bands at 150 k-points) to 11 s (196 k-points, bands at 31 k-points) on 4 vCPUs (Intel Xeon), summing to 36 s.", "r²SCAN single point with band energies (120 atoms, 1 k-point, bands at 19 k-points): 88 s on 16 vCPUs (Intel Xeon).", "The learned potential PET-MAD, relaxations of the shaken end members, with the choice of their supercell (120 atoms): 72 s on 4 vCPUs (AMD EPYC).", "HSE06 single point with band energies, 4 runs (4 atoms, bands at 6 k-points): from 5 s (196 k-points) to 15 s (30 k-points) on 16 vCPUs, summing to 37 s.", "icet and the learned potential PET-MAD, search for a special quasirandom structure, and its relaxation to start DFT from (120 atoms): 49 s on 4 vCPUs (AMD EPYC).", "r²SCAN+SOC single point with band energies, 2 runs (4 atoms, 30 k-points, bands at 6 k-points): 17 to 19 s each on 4 vCPUs (Intel Xeon).", "HSE06 single point with unfolded bands (120 atoms, 1 k-point, bands at 5 k-points): 2.3 h on 16 vCPUs (Intel Xeon).", "Together these used 39 vCPU-hours.", "Its runs, timed or not, include those on its pure end members."]}}